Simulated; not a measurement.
{"film": "amorphous In–Ga–Zn oxide (In:Ga:Zn = 2:1:1)", "defect": "an oxygen vacancy", "series": "Oxygen vacancies in amorphous In–Ga–Zn oxide (In:Ga:Zn = 2:1:1), from site to site", "method": "Plane-wave PAW DFT in our DFT code, at the one k-point (¼, ¼, ¼) and at the film's own fixed lattice. r²SCAN found the structures, with the middle of a smooth cutoff at 330 eV in the searches and then at 540 eV. HSE06, DD-PBE0 and HISS are single points at those structures, at 510 eV. DD-PBE0 has 1/ε∞ = 0.267 of exact exchange, by the film's calculated ε∞, and HISS is a double range-separated hybrid. An even number of electrons was relaxed without spin, and then tested for a lower magnetic state in r²SCAN, but in the hybrids only at saddles with a narrow gap. \"HSE06, relaxed\" is no single point, but has each structure converged again in HSE06. At each charge DFT relaxed starting structures about the site, and for a full shell that stayed there a learned potential proposed more. The lowest form at the site was taken, which needn't be the lowest in the cell. Where hops were searched, it then settled, step by step, into any lower minimum that it reaches with its electrons kept, either over less than 0.2 eV or, if that minimum is no hop away, by a way no higher than its lowest hop. Values are for the settled form unless they say otherwise. A vacancy lies at that O site of the perfect film which is left over when all O are matched to those by the least movement, so it can move while trapped electrons stay on some of the same metals. An ionised one often settles at another site, and its main level then includes that move. Annealing, which wasn't done, would let an ionised one find lower sites and the glass close up further about it, and so raise its levels. A formation energy has the Fermi level at the conduction edge, counts O from ½O₂ and H from ½H₂ at rest, and has Kumagai and Oba's correction for a charge's images. A level (q/q′) is the Fermi level at which those charges tie. Levels are counted from the same method's conduction edge in the perfect cell, with its atoms at rest, so a negative one is in the gap and a positive one in the band. That edge is at Γ, from a 2×2×2 mesh. Electrons that spread over more than a quarter of the atoms are the band's, and give no value. Atoms' shares and charges, lengths and harmonic wavenumbers are r²SCAN's. A free energy adds the ideal gas and three modes for each atom that comes or goes, and no other change in the film's vibrations or edges. To see whether the glass itself had relaxed, each full shell's form was undone, with any missing O put back in the best of up to 25 holes. A form one hop away wasn't, and may include such a gain. It's the end of one of the lowest few hops, and others may end lower. In, Ga and Zn count as bonded to O within 2.65, 2.35 and 2.5 Å, and to H within 2.45, 2.2 and 2.25. A bond to O is broken or made if it passes that by 0.15 Å on both sides. Coordinates are in Å from the O, the vacant site, the H or the middle of two H.", "film's_making": "The film is modelled by 8 cubic, periodic and stoichiometric cells of 171 atoms, with no surface and no hydrogen of their own. A learned potential cooled each from a melt, at 10 K/ps from 1,900 to 700 K, at no pressure. r²SCAN relaxed the cells to zero pressure, though a cube keeps a shear stress of about 1 GPa, and aged them: it put a vacancy (neutral, and +2) or a proton at each O, or a hydride beside each metal atom, relaxed, undid that and relaxed again, and kept any form that was over 0.04 eV lower with no O–O or metal–metal bond. A wider search can still find lower ones. A sputtered or ALD film isn't made so, and its structure may differ.", "known_errors": "At 34 sites r²SCAN's search was repeated with twice the effort and another seed. Of their 60 forms, 49 kept their energy within 0.05 eV. Seven came out lower, by up to 0.4 eV (about 30% of r²SCAN's gap), and four higher, by up to 0.75. Forms in five compositions were relaxed again in cells eight times as large, in r²SCAN at the lower cutoff and with no new search. Some bare vacancies then gave their electrons to the band, and fell by 0.4 to 1.5 eV (30% of r²SCAN's gap or more), so the small cell can hold forms that a film wouldn't. They were all three neutral ones whose filled level lay within 0.3 eV of the conduction edge, three of 13 from there to 0.7, and seven of nine at +1 within 0.6, but none of 13 deeper forms. With electrons kept at the defect, 39 levels moved by 0.05 eV (root mean square; 4% of that gap), and 81 formation energies by 0.06, but 20 others, in which more than five atoms move over 0.5 Å, by 0.18 (15%). At the same structures, 16 r²SCAN levels differed in VASP by 0.04 eV, and 40 formation energies by 0.07 (root mean squares; 3 and 5% of the gap). From each method's conduction edge, 29 levels lay on average 0.57 eV higher in r²SCAN than in the RPA with G₀W₀'s edge, and 0.40 higher in HSE06 (19 and 14% of G₀W₀'s gap). DD-PBE0's and HISS's differed from the RPA's by 2 and 5% of it (root mean squares), though their gaps are 17% wider. Where the ionised vacancy barely stays at its site, how far it settles depends on the search. ", "lab_check": "We found no measured thermodynamic level or formation energy of this defect in an amorphous film, so those and their trends with composition are unchecked. In crystalline ZnO, each method makes the vacancy deep, with no stable +1 charge, as is observed. Its filled level's depth there was 32% (1.0 eV) less than its absorption peak's energy in HSE06, which misses our bar of 0.8 eV, and 9 to 11% less in DD-PBE0 and HISS. With no bar set, 53 neutral vacancies' filled levels in amorphous InGaZnO₄ were compared with the mean optical depths of states in two sorts of transistor, which were put down to vacancies only by comparison with DFT. On average HSE06's were 17 and 31% too shallow, DD-PBE0's 36 and 13% too deep, and HISS's within 15%. HSE06's gap of amorphous InGaZnO₄ is 21% under measured ones, and DD-PBE0's and HISS's are 8 to 9% over.", "cell": {"atoms": "In36 Ga18 Zn18 O99", "side_Å": 13.0, "film's_density_g/cm³": 6.1}, "site": "cell 4, site 79 (In2Ga), an O that was chosen at random, apart from its cell's others", "that_O_in_the_perfect_film": {"its_metals_(and_how_many_O_each_has)": "Ga at 1.87 Å (4 O), In at 2.10 Å (5 O), In at 2.25 Å (6 O)", "Bader_charge_e": -1.3, "electron's_potential_energy_over_the_mean_at_O_eV": -0.12, "atoms_within_3.5_Å_xyz": "O 0.00 0.00 0.00; Ga 0.81 -0.37 -1.65; In -0.37 -1.46 1.46; In -0.85 1.87 0.91; Zn 2.44 0.52 0.81; O 0.06 0.96 -2.64; O 2.61 -0.19 -1.08; O 1.20 2.02 1.64; O -2.23 -1.91 0.41; O -0.52 0.23 2.93; O 1.81 -1.47 1.86; Zn -2.76 0.07 -1.15; O -2.74 1.37 0.29; O 0.99 -2.01 -2.46"}, "cell's_gap_eV": {"r²SCAN": 1.24, "HSE06": 2.34, "DD-PBE0": 3.2, "HISS": 3.27, "HSE06, relaxed": 2.38}, "calculated_static_permittivity_in_the_correction": 13.8, "charges": [{"charge": "+2", "starting_structures": "26, of which 3 went to another place or bonding", "film's_change": {"furthest_move": "Ga by 0.79 Å", "move_over_0.5_Å": "1 Ga and 2 O", "bonds_broken": "1 In–O", "bonds_made": "1 Ga–O"}, "atoms_within_3.5_Å_xyz": "O -0.24 0.71 -2.09; In -0.43 -1.48 1.60; Ga 1.20 -0.34 -2.34; Zn 2.49 0.45 0.80; O 1.02 1.94 1.52; In -1.06 2.23 1.04; O -2.07 -1.72 0.33; O 2.58 -0.30 -1.05; O 1.70 -1.37 1.76; Zn -2.77 0.10 -1.11; O -0.59 0.22 2.94; O -2.73 1.34 0.39", "formation_energy_eV": {"r²SCAN": 3.08, "HSE06": 3.19, "DD-PBE0": 3.95, "HISS": 4.2, "HSE06, relaxed": 3.28}, "of_which_the_images'_correction_in_r²SCAN_eV": 0.42, "a_lower_form_one_hop_away": {"hop": "the vacancy moves", "barrier_in_r²SCAN_eV": 0.23, "formation_energy_eV": {"r²SCAN": 2.44, "HSE06": 2.74, "DD-PBE0": 3.54, "HISS": 4.03, "HSE06, relaxed": 2.81}}}, {"charge": "+1", "starting_structures": "4, of which 4 gave electrons to the conduction band", "no_form": "r²SCAN found none here, and the hybrids weren't tried."}, {"charge": "0", "starting_structures": "37, of which 9 gave electrons to the conduction band", "trapped_electrons": {"of_the_highest_filled_level": "In with 4 O has 17% (and gains 0.59 e), Ga with 3 O has 17% (and gains 0.54 e)", "closest_of_those_metals": "In–Ga at 2.81 Å, against 3.50 in the perfect film"}, "film's_change": {"furthest_move": "O by 0.56 Å", "move_over_0.5_Å": "1 O", "bonds_broken": "1 In–O"}, "atoms_within_3.5_Å_xyz": "Ga 0.68 -0.66 -1.32; In -0.28 -1.41 1.22; O -0.12 0.77 -2.16; In -0.99 2.10 1.11; Zn 2.57 0.44 0.86; O 2.54 -0.25 -1.02; O 1.13 1.97 1.56; O -0.53 0.29 2.84; O -2.32 -1.78 0.26; Zn -2.73 -0.03 -1.09; O -2.68 1.33 0.35; O 1.95 -1.40 1.85; O 0.98 -2.13 -2.43", "trapped_electrons'_Kohn–Sham_level_eV": {"r²SCAN": -0.68, "HSE06": -1.29, "DD-PBE0": -2.07, "HISS": -1.83, "HSE06, relaxed": -1.33}, "formation_energy_eV": {"r²SCAN": 3.67, "HSE06": 3.46, "DD-PBE0": 3.5, "HISS": 3.9, "HSE06, relaxed": 3.48}, "a_lower_form_one_hop_away": {"hop": "the vacancy moves", "barrier_in_r²SCAN_eV": 0.63, "formation_energy_eV": {"r²SCAN": 3.18, "HSE06": 2.9, "DD-PBE0": 2.94, "HISS": 3.31, "HSE06, relaxed": 2.9}}}], "level_(+2/0)_from_the_conduction_edge_eV": {"r²SCAN": 0.3, "HSE06": 0.14, "DD-PBE0": -0.22, "HISS": -0.15, "HSE06, relaxed": 0.1}, "that_level_with_the_lower_forms_one_hop_away_eV": {"r²SCAN": 0.37, "HSE06": 0.08, "DD-PBE0": -0.3, "HISS": -0.36, "HSE06, relaxed": 0.04}, "stable_charge_at_the_conduction_edge,_before_any_hop": {"r²SCAN": "+2", "HSE06": "+2", "DD-PBE0": "0", "HISS": "0", "HSE06, relaxed": "+2"}, "those_methods_agree_on_it": false, "note_on_the_runs": "A run of rough relaxations has up to four, with the time of all and the steps of the longest.", "run_times": ["rough r²SCAN relaxations of a search, in our DFT code, 23 runs (170 to 171 atoms): 51 to 462 s each on 8 vCPUs (AMD EPYC).", "relaxations with a learned potential, and not DFT, 2 runs (170 atoms): 6 s each on one shared H100.", "r²SCAN relaxation and single point, in our DFT code, 2 runs (170 atoms): 207 to 294 s each on 8 vCPUs (AMD EPYC, Intel Xeon).", "single points in HSE06, DD-PBE0, HISS, with the search for lower states, in our DFT code, 3 runs (170 to 171 atoms): 37 to 43 s each on one H200.", "HSE06 relaxation and single point, in our DFT code, 3 runs (170 to 171 atoms): 20 to 35 s each on one H200.", "rough r²SCAN relaxations of a search, in our DFT code (170 atoms): 255 s on 4 vCPUs (AMD EPYC).", "the molecule O₂ in each method, in our DFT code (2 atoms): 291 s on 8 vCPUs (AMD EPYC).", "r²SCAN force constants by finite differences, in our DFT code (171 atoms): 299 s on 8 vCPUs (AMD EPYC).", "r²SCAN relaxation and single point, in our DFT code (171 atoms): 14 s on one H200.", "single points in r²SCAN, HSE06, DD-PBE0, HISS, with the search for lower states, in our DFT code (171 atoms): 123 s on one H200.", "single points in HSE06, with the search for lower states, in our DFT code (171 atoms): 37 s on one H200."]}